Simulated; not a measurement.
{"property": "adsorption energy", "adsorbate": "OH", "adsorbate_name": "hydroxyl radical", "adsorbate_formula": "HO", "surface": "a free monolayer of h-BN", "series": ["Adsorption of OHx on a free monolayer of h-BN, changing the number of H", "Adsorption of the radicals CH3, NH2, OH and F on a free monolayer of h-BN, changing the element", "Adsorption of OH on layered materials, changing the material"], "definition": "The energy of the slab with one adsorbate, less those of the relaxed clean slab and the free adsorbate, so that a negative one means binding. It has no zero-point, thermal or spin–orbit term.", "method": "Plane-wave PAW DFT, with a dipole correction and Gaussian smearing of 0.01 eV, extrapolated to none. r²SCAN+rVV10 relaxed the slabs at a cutoff of 570 eV with the Γ point. rev-vdW-DF2, RPBE-D3, HSE06-D3 and ωB97M-V are self-consistent single points on those structures, at 510 eV (570 for ωB97M-V). D3 is the dftd3 library's, with zero damping for RPBE and Becke–Johnson damping for HSE06. The free adsorbate is in a box, at Γ. The DFT code's cutoffs are the middle of a smooth edge, and its single points have its search for lower electronic states. Its runs with the adsorbate are spin-polarised, with the total moment held.", "slab": "The sheet has the bulk crystal's lattice, and one atom is held so that it can't drift. Its cell has 25 B and 25 N, and one adsorbate on one side, which is 0.74 per nm².", "search": "The learned potential PET-MAD with D3 proposed poses from 80 starts and 24 further moves. DFT took a few steps in 5 trials, and went on to relax 2. The search was for the whole molecule, and didn't look for its reactions, whose products may lie much lower. Starts were put in contact, so a barrier may lie between the gas and a structure here.", "known_errors": "Against 9 measured energies of hydrocarbons, N₂ and CO on graphite or graphene, r²SCAN+rVV10 passed our check. It missed them by 0.01 eV on average (3% of their mean), and changes between like cases by 0.02 eV (7%). The other methods' errors in the energies were 6% in rev-vdW-DF2 and 6% in RPBE-D3. None of those adsorbates was a radical or a reactive fragment, so this case counts as unchecked. In 76 adsorptions of molecules on silicon and, less often, its oxide and nitride, mostly weak ones, the mean differences from our values corrected to CCSD(T) were 8% (0.05 eV) for r²SCAN+rVV10, 10% for rev-vdW-DF2, 12% for ωB97M-V, 15% for RPBE-D3 and 17% for HSE06-D3. In 70 random cases, two searches that were at least as thorough as this one differed by over 0.05 eV in five (by up to 1.2 eV, or about 50%), and in a sixth only one of them found a minimum with the molecule whole. So a lower structure is missed in a few per cent or more. In 25 cases, 1.3 to 2 times the area moved the energy by 0.02 eV on average (1%), and 0.19 at most. In 27 cases on nine crystalline faces, a slab half as thick again moved it by 0.01 eV on average (1%) and 0.08 at most, but on rutile TiO₂(110) the thickness moved it by up to 0.3 eV (12%).", "adsorption_energy_eV": {"r²SCAN+rVV10": -0.53, "rev-vdW-DF2": -0.78, "RPBE-D3": -0.56, "HSE06-D3": -0.26, "ωB97M-V": -0.11}, "agreement": "The 5 functionals agree on the sign. They span 0.67 eV, or 126% of r²SCAN+rVV10's value.", "in_r²SCAN+rVV10": {"geometry": {"about": "A bond here is a distance within 0.4 Å of the sum of two covalent radii, or 0.3 Å with H.", "binding": "Its O is bonded to 1 B of the surface.", "bonds_to_the_surface": {"adsorbate O to surface B (which had bonds to 3 N)": {"ang": [1.53], "bond_index_ICOBI": [0.71]}}, "height_of_its_lowest_O_over_the_outermost_B_and_N_ang": 2.01, "its_most_changed_bonds_free_and_adsorbed_ang": {"O–H": [[0.973, 0.966]]}, "largest_move_in_the_slab_but_for_H_ang": {"B": 0.48}, "shortest_distance_to_its_periodic_images_ang": 11.62}, "parts_of_the_energy_eV": {"straining_the_slab": 1.24, "straining_the_adsorbate": 0.0, "joining_the_two_in_those_shapes": -1.77}, "rVV10's_term_within_the_whole_eV": -0.09, "bader_charges_e": {"net_on_the_adsorbate's_atoms": -0.55, "at_its_closest_bonds_before_and_after": {"adsorbate O": [-0.56, -1.12], "surface B (which had bonds to 3 N)": [2.31, 2.35]}}, "dipole_of_the_free_adsorbate_debye": 1.64, "shift_of_the_vacuum_level_on_adsorption_eV": 0.02, "moments_muB": {"free_adsorbate": 1.0, "clean_slab": 0.0, "slab_with_the_adsorbate": 1.0, "of_which_on_the_adsorbate_by_hirshfeld": 0.33, "largest_on_an_atom_of_the_slab": {"N": 0.41}}, "vibrations": {"about": "Harmonic and unscaled. The slab is fixed but for atoms bonded to the adsorbate (unless 6.5 or more times as heavy as their partner), so some modes are partly the slab's. The zero-point change is with all of it fixed. The adsorbed list has only modes with over 12% of their kinetic energy on the adsorbate, so it may lack the B–O stretching against the surface, in which mostly the slab's lighter atom moves. Modes against the surface are rough, and those under 100 cm⁻¹ aren't listed.", "free_per_cm": [3716], "adsorbed_per_cm": [3768, 1113, 873, 724, 430, 409, 243, 205], "change_of_zero_point_energy_on_adsorption_eV": 0.15}, "other_relaxed_structures": [{"binding": "No atom of it is within bonding distance of the surface, and it has no ordinary hydrogen bond.", "energy_from_the_same_zero_eV": -0.3}], "structure": {"about": "In Å, from the slab's nearest atom, with z along the outward normal.", "cell_ang": [[12.503, 0.0, 0.0], [-6.251, 10.828, 0.0], [0.0, 0.0, 17.0]], "adsorbate": ["O -0.36 -0.11 1.48", "H -0.05 -0.96 1.83"], "nearest_atoms_of_the_slab": ["B 0.00 0.00 0.00", "N -1.27 -0.75 -0.44", "N 0.00 1.45 -0.37", "N 1.27 -0.74 -0.33", "B 1.26 -2.16 -0.45", "B -1.26 -2.21 -0.49", "B -2.53 0.00 -0.49", "N 0.00 -2.90 -0.46", "B -1.23 2.15 -0.47", "N -2.51 1.43 -0.48", "B 1.24 2.15 -0.46", "B 2.49 -0.02 -0.44", "N 2.50 1.43 -0.45"]}}, "orbital_levels_from_the_vacuum_eV": {"about": "A thin slab's edges differ from a thick crystal's, and may be those of either face. An empty level within 1.2 eV of the vacuum is left out.", "r²SCAN+rVV10": {"clean_slab_over_the_whole_zone": {"highest_filled": -6.03}, "free_adsorbate": {"highest_filled": -7.69, "lowest_empty": -5.34}, "clean_slab_on_the_mesh": {"highest_filled": -6.44}, "with_the_adsorbate_on_the_mesh": {"highest_filled": -6.1, "lowest_empty": -5.46, "shares_of_those_on_the_adsorbate": [0.05, 0.32]}}, "HSE06": {"clean_slab_over_the_whole_zone": {"highest_filled": -6.57}, "free_adsorbate": {"highest_filled": -8.82, "lowest_empty": -4.72}, "clean_slab_on_the_mesh": {"highest_filled": -7.0}, "with_the_adsorbate_on_the_mesh": {"highest_filled": -6.67, "lowest_empty": -5.22, "shares_of_those_on_the_adsorbate": [0.04, 0.33]}}}, "runs_below": "They are those on the slab with its adsorbate, and any that ran out of memory. The references' had like inputs, and are left out with their warnings. The first steps were stopped after six on purpose, which the DFT code can call a failure.", "run_times": ["search for poses with the learned potential PET-MAD-S 1.6.0 and D3 (52 atoms): 421 s on 16 vCPUs (AMD EPYC).", "r²SCAN+rVV10 first steps from several poses in the DFT code (52 atoms): 391 s on 8 vCPUs (AMD EPYC).", "r²SCAN+rVV10 relaxation, 2 runs (52 atoms): 88 to 121 s each on 8 vCPUs (AMD EPYC).", "r²SCAN+rVV10 forces at displaced structures, for vibrations, in the DFT code (52 atoms): 521 s on 8 vCPUs (AMD EPYC).", "r²SCAN+rVV10 single point, 2 runs (52 atoms): 134 to 170 s each on 8 vCPUs (AMD EPYC, Intel Xeon).", "rev-vdW-DF2 and RPBE single points (52 atoms): 87 s on 8 vCPUs (AMD EPYC).", "HSE06 single point (52 atoms): 24 s on one H200.", "ωB97M-V single point (52 atoms): 32 s on one H200."]}